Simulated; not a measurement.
{"formula": "Sr11Mg2Si10", "space_group": "C2/m", "property": "surface energy and work function", "of": {"face": "(0 0 1)", "termination": "half a plane of Sr, with Si at 0.97 Å beneath it as cut"}, "method": {"name": "r²SCAN on a slab", "program": "dft", "known_error": "In our r²SCAN tests on four faces of Fe and Ni, work functions were 0.25 to 1.0 eV too low, and Fe's mean surface energy matched measurement; other magnets' are untested."}, "notes": ["The slab was started in the crystal's magnetic order, and no other was tried at the face.", "The surface stress is rough: in our test on one face of a metal, it went from 0.8 to 1.9 N/m with the mesh and the thickness.", "The cut leaves half of one plane on each side, and a face that ends in a whole plane can have very different values.", "The cut breaks 12.8 Sr–Si (3.36 to 3.46 Å), 8.5 Sr–Sr (3.75 to 3.89 Å), 4.3 Mg–Mg (3.31 Å), 4.3 Mg–Si (2.80 Å) and 4.3 Sr–Mg (3.44 Å) bonds per nm², for the two new faces together.", "The slab is bare and stoichiometric. A learned potential (PET-OMat) chose its cut and starting positions, from which r²SCAN relaxed it. A reconstruction may have been missed, and no other thickness was tried."], "caution": "The crystal's structure or ground state is in some doubt; see the notes after the results.", "values": {"surface_energy_J_per_m2": 0.86, "work_function_eV": 2.91, "tensile_surface_stress_averaged_over_directions_N_per_m": 0.3, "outer_atoms_move_out_from_slab_middle_A": {"Sr": 0.29}}, "structure": {"cell": {"a": 19.695, "b": 4.759, "c": 14.872, "beta": 112.09}, "sites": [["Sr", "2a", 0, 0, 0], ["Sr", "4i", 0.0717, 0, 0.4424], ["Sr", "4i", 0.1441, 0, 0.7162], ["Sr", "4i", 0.294, 0, 0.6223], ["Sr", "4i", 0.3425, 0, 0.8955], ["Sr", "4i", 0.4828, 0, 0.1971], ["Mg", "4i", 0.2801, 0, 0.0828], ["Si", "4i", 0.1113, 0, 0.2366], ["Si", "4i", 0.1433, 0, 0.9297], ["Si", "4i", 0.2398, 0, 0.2532], ["Si", "4i", 0.3307, 0, 0.4205], ["Si", "4i", 0.4544, 0, 0.4163]], "relaxed_in": "r²SCAN", "starting_structure": "a calculated one from the Materials Project", "slab": {"atoms": 46, "thickness_A": 13.8, "surface_cell": {"a": 4.76, "b": 19.7, "gamma": 90.0}}}, "ground_state": {"method": "r²SCAN", "program": "dft", "energy_above_hull_meV_per_atom": 6, "magnetic_order": "ferromagnetic", "kind_of_order_is_decided_in_this_method": false}, "notes_on_the_results": {"notes": ["Another cut of this face gives 0.88 J/m², as the mean of its two sides.", "Another cut of this face gives 0.85 J/m², as the mean of its two sides.", "The remaining notes are on the crystal's structure and ground state.", "The magnetic order is undecided, since no order with opposed spins was tried. DFT often gives a metal weak moments that the real one lacks, so this one's may not be real."]}, "run_times": {"this_property": ["The learned potential PET-OMat, first guess at the structure, which DFT may not use (23 atoms): 9 s on 4 vCPUs (AMD EPYC).", "The learned potential PET-OMat, screening and relaxations of candidate slabs, 5 runs: from 9 s (at most 96 atoms) to 7.3 min (at most 96 atoms, 15 faces) on 16 vCPUs, summing to 11 min.", "r²SCAN relaxation in a fixed cell, 2 runs (92 atoms, 8 k-points, spin-polarised, cell with vacuum): 14 min (8 steps) and 18 min (6 steps) on 32 vCPUs (Intel Xeon).", "r²SCAN relaxation in a fixed cell, 4 runs (spin-polarised, cell with vacuum): from 2.0 min (23 atoms, 32 k-points, 5 steps) to 6.5 min (46 atoms, 16 k-points, 5 steps) on 16 vCPUs, summing to 17 min.", "r²SCAN single point, 2 runs (92 atoms, 24 k-points, spin-polarised, cell with vacuum): 7.6 to 10 min each on 32 vCPUs.", "r²SCAN single point, 9 runs (spin-polarised): from 1.8 min (46 atoms, 36 k-points, cell with vacuum) to 18 min (23 atoms, 552 k-points) on 16 vCPUs, summing to 42 min.", "Together these used 46 vCPU-hours.", "These runs were for 6 cuts of its faces together."]}}